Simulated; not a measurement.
{"material": "amorphous SiO₂/largely crystalline HfO₂ with an oxide layer of 50% Gd and 50% P", "family": "dipole layers between amorphous silica and largely crystalline hafnia", "design": {"dopant": "P", "codopant": "Gd", "share": 50}, "added_cations_1e14_per_cm2": {"Gd": 3.63, "P": 3.63}, "method": "Learned potentials made this structure. NEP89 quenched the two films, and PET-MAD relaxed them, and then, with every mass set to 25 u, melted the middle of the stack at 5000 K, held it at 3200 K for 4.5 ps, cooled it to 1400 K in 9 ps and then to 100 K, and relaxed it. r²SCAN in VASP at 420 eV (PAW, Γ point, dipole correction) then relaxed it for up to 12 steps, towards 0.12 eV/Å. Atoms tagged 0 stayed where the potentials put them, and those tagged 2 moved as one body. A threshold shift is the vacuum step of a blank, which is the same stack with a layer of HfO₂, less this stack's. The learned potential is poor for open 4f shells, so it melted Y in place of Gd, and only the DFT relaxation tells the two apart. There Gd is trivalent, with its 4f electrons held in the core, so their levels are left out of the gap. In trials with P alone, no chain of bonds joined the silica to the hafnia in 3 of 16 cells. The shift of such a cell is that of two separate faces with the oxide between them, and not of a bonded gate stack. Our DFT code has no PAW file of Eu, Gd or Yb with 4f in the core, so VASP calculated these cells. The undoped ones are our DFT code's.", "check_against_measurements": "This method missed its check: for six elements, differences between mean shifts were 0.32 V off, where 0.25 was allowed and predicting no change gives 0.44. That supports a large change's direction, and not its size. The other quantities are unchecked. Measured with Gd alone, in other stacks: about −0.35 V from a cap of unknown dose, though +0.11 V without the gate's silicon overlayer (Caraveo-Frescas et al., Applied Physics Letters, 2012). No measured shift was compared for P.", "limits": "There is no silicon channel, gate metal or fixed charge, and the layer was put at the interface by hand. The potentials have no explicit long-range electrostatics. PET-MAD's energies favour large dipoles more than r²SCAN's do, so it probably exaggerates differences between layers. The slab's free faces can set its gap. The melt's height is fixed by an assumed volume for each oxide, which the added thickness mostly repeats.", "note": "This is one small glass. Its step scatters from glass to glass by 0.6 to 1.2 V, depending on the layer, so only the mean of many is a prediction. A state's shares are of its weight inside VASP's PAW spheres, and another division would give other shares.", "zero_of_the_shifts": "The blank only adds HfO₂ to HfO₂, which should shift nothing, yet its vacuum step lies 0.26 ± 0.05 V from that of the stack with no layer, for an unknown cause. So the zero of these shifts is unsure by about that much, and those from the blank were mostly more negative than the measured ones.", "threshold_shift_of_all_cells_V": {"mean": -0.364, "standard_error": 0.089, "cells": 127, "mean_from_the_stack_with_no_layer": -0.092}, "r2SCAN": {"vacuum_step_hafnia_less_silica_eV": -0.534, "slab_gap_eV": 4.192, "highest_filled_state_shares": {"O": 0.95, "Si": 0.0, "Hf": 0.05, "Gd": 0.0, "P": 0.0}, "lowest_empty_state_shares": {"O": 0.11, "Si": 0.0, "Hf": 0.85, "Gd": 0.02, "P": 0.02}, "threshold_shift_V": -0.234, "largest_force_left_eV_per_angstrom": 0.178, "dopants": {"Gd": {"effective_coordination_number": 5.66, "oxygen_bond_angstrom": 2.321, "share_of_its_oxygens_on_Si": 0.42, "share_of_its_oxygens_on_Hf": 0.53}, "P": {"effective_coordination_number": 3.97, "oxygen_bond_angstrom": 1.536, "share_of_its_oxygens_on_Si": 0.12, "share_of_its_oxygens_on_Hf": 0.69}}, "Si_O_Si_bridges": 43, "oxygens_on_one_Si": 10, "O_O_bonds": 0}, "structure_from_the_learned_potentials": {"cell_angstrom": [10.5, 10.5, 30.0], "elements": "O Si Si O O Si Si O O Si O O O O O O Si Si O O O O O Si O O O O O Si O O Si Si Si O O O O O Si O Si O O Si O Si O O O O O O Si Si Si O Si O Si O O O O O Si Si Si O O O O O Hf O O O O O Hf O Hf O Hf O O O O Hf O O O O O Hf O Hf Hf O Hf O O Hf Hf O O O O Hf O O Hf O O Hf Hf O Hf Hf O Hf Hf O O O Hf O O O O Hf O Hf O O Hf Hf O O O O O O Gd O O O O Gd O P O O P O O P O O O Gd O Gd P O O O", "tags": "100010010110110111110011000011111010011100101100100110011100101100100111222212212121221211222221122221211212112212211212111111212112211222111111111111111111111111111111", "positions_angstrom": [[0.854, 3.266, 10.785], [0.858, 0.258, 6.653], [0.683, 7.931, 6.305], [0.767, 7.976, 7.935], [7.578, 2.554, 13.149], [5.648, 7.048, 6.559], [1.409, 3.101, 6.718], [1.251, 9.919, 16.482], [6.904, 7.275, 5.507], [1.296, 9.76, 14.872], [2.51, 6.843, 10.544], [8.52, 2.298, 8.18], [6.056, 6.883, 16.104], [6.092, 9.862, 11.876], [2.857, 6.079, 8.025], [1.788, 0.46, 13.993], [4.976, 5.761, 12.146], [7.01, 0.203, 10.821], [8.329, 5.107, 13.192], [2.014, 9.265, 10.177], [10.346, 3.455, 6.46], [1.143, 9.414, 5.771], [2.256, 2.992, 13.077], [9.695, 5.817, 12.733], [4.306, 6.373, 5.903], [8.108, 4.556, 6.959], [7.948, 8.412, 7.592], [8.141, 2.042, 5.707], [8.398, 0.515, 11.613], [7.699, 2.664, 9.54], [9.959, 7.032, 13.789], [5.638, 7.287, 12.461], [7.119, 4.075, 13.504], [8.178, 8.204, 5.971], [6.013, 8.324, 11.203], [1.36, 10.481, 8.176], [1.685, 6.778, 5.777], [2.885, 1.642, 10.572], [6.744, 9.633, 9.588], [4.646, 8.365, 10.278], [8.206, 0.493, 6.261], [6.148, 6.028, 7.708], [8.744, 2.039, 12.134], [6.993, 0.261, 7.356], [0.417, 4.789, 12.929], [3.109, 8.331, 10.905], [1.627, 2.932, 8.305], [8.802, 3.104, 6.784], [9.905, 8.65, 9.789], [5.395, 8.51, 7.289], [6.852, 3.969, 9.21], [8.683, 2.95, 10.785], [4.749, 5.776, 10.526], [9.749, 0.4, 6.775], [2.838, 5.842, 6.431], [2.141, 2.872, 9.859], [8.93, 7.326, 10.122], [6.634, 4.182, 15.039], [6.639, 9.308, 8.024], [1.596, 1.596, 6.085], [0.834, 3.302, 12.393], [2.412, 4.269, 6.145], [7.494, 7.732, 10.833], [6.604, 1.581, 10.092], [9.667, 7.594, 5.781], [8.064, 9.692, 5.266], [3.308, 5.742, 9.635], [0.899, 9.18, 9.026], [7.376, 5.182, 8.276], [8.469, 6.171, 9.03], [10.174, 2.223, 12.833], [3.056, 4.203, 9.892], [4.616, 6.558, 22.923], [4.286, 8.308, 24.734], [3.137, 10.058, 24.308], [7.094, 4.808, 24.687], [0.709, 4.958, 21.047], [9.539, 8.311, 24.731], [7.137, 10.062, 22.728], [4.333, 4.487, 16.948], [0.473, 1.308, 23.201], [1.272, 6.523, 18.507], [5.73, 4.808, 23.209], [8.441, 0.408, 19.645], [3.14, 3.058, 24.305], [1.842, 4.814, 24.684], [5.439, 2.5, 18.984], [7.143, 6.552, 22.726], [9.968, 4.08, 18.267], [6.997, 9.886, 20.632], [4.613, 3.058, 22.915], [4.612, 10.061, 22.923], [9.864, 6.562, 22.918], [1.841, 1.308, 24.674], [9.538, 4.814, 24.734], [1.614, 10.048, 20.523], [6.483, 7.058, 18.671], [8.393, 6.559, 24.311], [5.728, 1.311, 23.212], [9.536, 1.304, 24.729], [8.391, 3.06, 24.316], [3.013, 8.472, 20.352], [1.888, 3.062, 22.721], [0.188, 3.192, 20.282], [6.186, 4.991, 16.762], [7.143, 3.059, 22.73], [4.548, 10.169, 14.62], [9.864, 3.062, 22.926], [0.658, 1.327, 21.023], [7.698, 7.688, 17.032], [9.858, 10.059, 22.913], [7.097, 8.308, 24.68], [2.477, 4.804, 17.864], [1.888, 10.056, 22.721], [1.892, 6.558, 22.721], [6.789, 3.052, 20.439], [7.293, 6.718, 20.645], [4.282, 1.313, 24.733], [4.524, 7.829, 19.196], [3.14, 6.558, 24.309], [7.343, 4.148, 18.37], [4.69, 0.875, 18.359], [1.796, 6.694, 20.538], [3.546, 6.017, 19.475], [1.78, 3.241, 18.993], [2.389, 6.041, 16.134], [0.479, 4.813, 23.206], [2.112, 8.33, 14.832], [1.844, 8.31, 24.678], [8.803, 5.857, 19.562], [0.666, 8.265, 21.098], [8.391, 10.058, 24.31], [7.094, 1.313, 24.689], [1.737, 7.764, 16.907], [5.749, 8.141, 21.04], [4.284, 4.804, 24.728], [0.477, 8.312, 23.203], [5.726, 8.31, 23.209], [8.732, 3.066, 20.359], [5.635, 9.764, 19.037], [6.205, 4.875, 21.035], [6.132, 1.23, 21.136], [8.292, 8.381, 20.722], [2.831, 0.54, 19.16], [1.462, 1.527, 17.439], [8.558, 9.366, 17.747], [8.425, 5.785, 17.074], [9.758, 1.168, 17.675], [3.853, 5.813, 13.331], [4.165, 7.948, 14.275], [9.709, 6.471, 11.274], [4.633, 0.936, 15.495], [10.228, 9.398, 14.369], [1.897, 3.426, 16.403], [8.724, 4.905, 18.372], [8.081, 8.215, 15.028], [0.197, 9.848, 19.032], [9.586, 8.081, 14.849], [5.826, 0.95, 16.446], [3.566, 8.28, 17.52], [10.131, 7.65, 16.213], [3.292, 0.947, 12.631], [3.289, 8.905, 12.401], [3.111, 4.138, 14.807], [9.368, 10.461, 18.506], [3.492, 1.011, 16.576], [4.414, 2.109, 14.501], [5.929, 4.498, 12.484]]}, "structure_after_r2SCAN": {"cell_angstrom": [10.5, 10.5, 30.0], "elements": "O Si Si O O Si Si O O Si O O O O O O Si Si O O O O O Si O O O O O Si O O Si Si Si O O O O O Si O Si O O Si O Si O O O O O O Si Si Si O Si O Si O O O O O Si Si Si O O O O O Hf O O O O O Hf O Hf O Hf O O O O Hf O O O O O Hf O Hf Hf O Hf O O Hf Hf O O O O Hf O O Hf O O Hf Hf O Hf Hf O Hf Hf O O O Hf O O O O Hf O Hf O O Hf Hf O O O O O O Gd O O O O Gd O P O O P O O P O O O Gd O Gd P O O O", "tags": "100010010110110111110011000011111010011100101100100110011100101100100111222212212121221211222221122221211212112212211212111111212112211222111111111111111111111111111111", "positions_angstrom": [[0.787, 2.781, 10.726], [0.858, 0.258, 6.653], [0.683, 7.931, 6.305], [0.767, 7.976, 7.935], [7.483, 2.483, 13.156], [5.648, 7.048, 6.559], [1.409, 3.101, 6.718], [1.124, 9.857, 16.07], [6.904, 7.275, 5.507], [1.17, 9.663, 14.46], [2.481, 6.842, 10.518], [8.52, 2.298, 8.18], [5.884, 6.907, 15.673], [5.998, 9.848, 11.824], [2.857, 6.079, 8.025], [1.704, 0.342, 13.589], [4.98, 5.696, 11.988], [6.954, 0.189, 10.801], [8.333, 4.988, 13.159], [2.036, 9.268, 10.153], [10.346, 3.455, 6.46], [1.143, 9.414, 5.771], [2.262, 2.801, 12.905], [9.694, 5.644, 12.597], [4.306, 6.373, 5.903], [8.108, 4.556, 6.959], [7.948, 8.412, 7.592], [8.141, 2.042, 5.707], [8.334, 0.459, 11.605], [7.687, 2.655, 9.544], [10.021, 6.866, 13.625], [5.627, 7.2, 12.355], [7.047, 4.031, 13.426], [8.178, 8.204, 5.971], [5.994, 8.289, 11.165], [1.36, 10.481, 8.176], [1.685, 6.778, 5.777], [3.118, 1.609, 10.366], [6.741, 9.62, 9.577], [4.659, 8.312, 10.185], [8.206, 0.493, 6.261], [6.148, 6.028, 7.708], [8.667, 1.969, 12.167], [6.993, 0.261, 7.356], [0.409, 4.601, 12.693], [3.13, 8.299, 10.843], [1.627, 2.932, 8.305], [8.802, 3.104, 6.784], [9.918, 8.649, 9.792], [5.395, 8.51, 7.289], [6.852, 3.969, 9.21], [8.632, 2.91, 10.827], [4.72, 5.701, 10.372], [9.749, 0.4, 6.775], [2.838, 5.842, 6.431], [2.155, 2.768, 9.831], [8.929, 7.321, 10.095], [6.38, 4.212, 14.883], [6.639, 9.308, 8.024], [1.596, 1.596, 6.085], [0.797, 3.057, 12.316], [2.412, 4.269, 6.145], [7.51, 7.755, 10.816], [6.578, 1.566, 10.053], [9.667, 7.594, 5.781], [8.064, 9.692, 5.266], [3.227, 5.71, 9.621], [0.899, 9.18, 9.026], [7.376, 5.182, 8.276], [8.456, 6.194, 8.982], [10.083, 2.118, 12.896], [2.78, 4.253, 10.032], [4.416, 6.536, 22.395], [4.086, 8.285, 24.206], [2.937, 10.036, 23.78], [6.894, 4.786, 24.16], [0.508, 4.957, 20.561], [9.339, 8.288, 24.203], [6.937, 10.039, 22.2], [4.134, 4.541, 16.691], [0.273, 1.286, 22.673], [1.028, 6.484, 18.065], [5.53, 4.785, 22.681], [8.116, 0.457, 19.077], [2.94, 3.035, 23.777], [1.642, 4.791, 24.156], [5.202, 2.633, 18.547], [6.943, 6.53, 22.198], [9.846, 4.074, 17.811], [6.768, 9.858, 20.114], [4.413, 3.036, 22.387], [4.412, 10.038, 22.395], [9.664, 6.539, 22.39], [1.641, 1.286, 24.146], [9.338, 4.791, 24.206], [1.346, 10.031, 20.024], [6.219, 6.838, 18.162], [8.193, 6.536, 23.783], [5.528, 1.288, 22.685], [9.336, 1.282, 24.201], [8.192, 3.037, 23.788], [2.75, 8.471, 19.775], [1.688, 3.04, 22.194], [0.024, 3.174, 19.85], [5.965, 5.071, 16.61], [6.943, 3.036, 22.202], [4.464, 10.023, 14.507], [9.664, 3.04, 22.398], [0.431, 1.291, 20.538], [7.562, 7.663, 16.547], [9.658, 10.036, 22.385], [6.897, 8.285, 24.152], [2.227, 4.776, 17.451], [1.688, 10.033, 22.193], [1.692, 6.535, 22.193], [6.632, 3.035, 19.952], [7.083, 6.668, 20.141], [4.082, 1.29, 24.206], [4.302, 7.807, 18.724], [2.94, 6.535, 23.781], [7.234, 4.086, 17.971], [4.49, 0.932, 18.088], [1.576, 6.683, 20.06], [3.304, 6.014, 19.051], [1.591, 3.187, 18.573], [2.234, 6.022, 15.753], [0.279, 4.79, 22.679], [1.896, 8.2, 14.465], [1.645, 8.288, 24.15], [8.639, 5.825, 19.13], [0.438, 8.25, 20.593], [8.191, 10.035, 23.782], [6.894, 1.29, 24.161], [1.541, 7.718, 16.511], [5.539, 8.084, 20.527], [4.084, 4.782, 24.2], [0.277, 8.289, 22.675], [5.526, 8.287, 22.681], [8.578, 3.041, 19.89], [5.37, 9.701, 18.589], [6.025, 4.847, 20.53], [5.873, 1.2, 20.581], [8.042, 8.36, 20.067], [2.603, 0.539, 18.75], [1.237, 1.504, 16.98], [8.26, 9.394, 17.226], [8.252, 5.762, 16.673], [9.481, 1.151, 17.087], [3.812, 5.707, 13.115], [4.068, 7.759, 14.31], [9.68, 6.36, 11.169], [4.594, 0.835, 15.275], [10.089, 9.306, 13.965], [1.774, 3.406, 15.991], [8.593, 4.874, 17.944], [7.963, 8.067, 14.546], [-0.108, 9.906, 18.552], [9.48, 8.0, 14.492], [5.737, 0.854, 16.271], [3.445, 8.165, 16.965], [9.901, 7.691, 15.938], [3.416, 0.745, 12.395], [3.357, 8.847, 12.323], [3.224, 3.995, 14.508], [9.076, 10.495, 17.97], [3.398, 1.065, 16.27], [4.501, 1.947, 14.203], [5.962, 4.45, 12.289]]}, "run_times": ["melt and quench of 2 cells with the learned potential PET-MAD, 64 runs (168 atoms): 2,026 to 5,715 s each on 4 vCPUs (AMD EPYC, Intel Xeon).", "r²SCAN relaxation in VASP, 127 runs (168 atoms): 1,042 to 12,945 s each on 16 vCPUs (AMD EPYC, Intel Xeon).", "HSE06 single point in VASP, 4 runs (168 atoms): 2,112 to 3,821 s each on 16 vCPUs (AMD EPYC)."]}